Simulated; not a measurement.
{"formula": "Y2Fe2Al", "space_group": "Immm", "property": "relaxed structure and formation energy", "method": {"name": "r²SCAN", "program": "dft", "known_error": "On magnetic metals in our tests, it missed measured formation enthalpies by 0.08 eV per atom and volumes by 2% on average. Its competing phases and elements may have used any of our builds. Put on one zero, their energies agreed within 0.13 meV per atom in nine of ten, but about one magnetic run in fifty ended in another state."}, "notes": ["A learned potential took the relaxation's first steps, and DFT finished it. No distortion of lower symmetry was looked for, except any that an order of spins or orbitals brings, so the crystal may be unstable against one.", "The hull is built from a list of measured and predicted phases of these elements, in the same method. Most of those were relaxed by a learned potential and then loosely by DFT, which in a few left the potential's cell as it was.", "In our tests the cohesive energies of 22 transition metals missed by 0.4 eV per atom on average, and a compound carries its elements' errors in proportion.", "The states at the Fermi level are averaged over about 0.1 eV.", "The formation energy is relative to hcp Y (ferromagnetic in r²SCAN, unlike the real metal; the moments lower that metal by about 40 meV per Y atom), ferromagnetic bcc Fe and fcc Al.", "Our list of phases has no other structure of this formula, so none was compared.", "r²SCAN puts the magnetic metals Cr, Fe and Co too low in energy beside many of their compounds, so one that has been made can seem unstable, most of all where that element is among its competing phases. In our tests, the formation energies of CoSb, Co₂P, Zr₂Co, HfCo₂, FeGe, FeSi and Cr₃Si lay about 0.1 to 0.2 eV per atom above measured ones, but those of Pt's alloys with Cr or Fe (CrPt₃, FePt, FePt₃ and Fe₃Pt) lay about as far below.", "r²SCAN can give a metal moments that are too large, or that the real one lacks, and can choose the wrong order."], "structure": {"cell": {"a": 4.292, "b": 5.339, "c": 8.747}, "sites": [["Y", "4i", 0, 0, 0.3038], ["Fe", "4g", 0, 0.2666, 0], ["Al", "2b", 0, 0.5, 0.5]], "relaxed_in": "r²SCAN", "before_relaxation": {"source": "a calculated one from the Alexandria database", "space_group": "Immm", "cell": {"a": 4.127, "b": 5.374, "c": 8.597}, "sites": [["Y", "4i", 0, 0, 0.2982], ["Fe", "4g", 0, 0.2818, 0], ["Al", "2b", 0, 0.5, 0.5]]}}, "values": {"formation_energy_eV_per_atom": -0.1, "energy_above_hull_meV_per_atom": 109, "cohesive_energy_eV_per_atom": 4.33, "band_gap_eV": 0.0, "states_at_fermi_level_per_eV_per_atom": 0.68, "unenhanced_sommerfeld_coefficient_mJ_per_K2_per_mol_of_atoms": 1.61, "density_g_per_cm3": 5.24, "volume_Å3_per_atom": 20.04, "magnetic_order": "antiferromagnetic", "kind_of_order_is_decided_in_this_method": true, "net_moment_μB_per_formula_unit": 0.0, "dimensions_of_bonding": 3, "is_polar": false, "nearest_neighbours_Å": {"Fe–Fe": 2.49, "Fe–Al": 2.58, "Y–Fe": 3.01}, "neighbours": {"Y": "6 Fe (2 at 3.01 and 4 at 3.02 Å), 4 Al (2 at 3.17 and 2 at 3.42 Å) and 5 Y (1 at 3.43 and 4 at 3.55 Å)", "Fe": "2 Fe at 2.49 and 2.85 Å, 2 Al at 2.58 Å and 6 Y (2 at 3.01 and 4 at 3.02 Å)", "Al": "4 Fe at 2.58 Å and 8 Y (4 at 3.17 and 4 at 3.42 Å) [icosahedron]"}, "lowest_mixture_of_other_formulas": [{"formula": "Y3Al2", "space_group": "I4/mcm", "share_of_atoms": 0.5, "formation_energy_eV_per_atom": -0.4, "structure_is_by_analogy": true}, {"formula": "Y6Fe23", "space_group": "Fm-3m", "share_of_atoms": 0.483, "formation_energy_eV_per_atom": -0.017, "structure_is_from": "the Materials Project"}, {"formula": "Fe", "share_of_atoms": 0.017}], "energy_above_that_mixture_meV_per_atom": 109}, "run_times": {"relaxation_and_ground_state": ["The learned potential PET-OMat, first guess at the structure, which DFT may not use (5 atoms): 10 s on 4 vCPUs (AMD EPYC).", "r²SCAN single point, 10 runs: from 7 s (5 atoms, 300 k-points, light settings) to 24 s (5 atoms, 864 k-points, spin-polarised) on 4 vCPUs (AMD EPYC), summing to 2.2 min.", "r²SCAN single point, 7 runs (10 atoms, spin-polarised): from 8 s (240 k-points, light settings) to 13 s (448 k-points) on 16 vCPUs (AMD EPYC), summing to 69 s.", "r²SCAN relaxation, 3 runs (spin-polarised): from 11 s (5 atoms, 480 k-points, 7 steps) to 15 s (10 atoms, 192 k-points, 5 steps) on 16 vCPUs (AMD EPYC), summing to 40 s.", "r²SCAN single point with band energies (10 atoms, 448 k-points, bands at 210 k-points, spin-polarised): 21 s on 16 vCPUs (AMD EPYC).", "Together these used 44 vCPU-minutes."]}}